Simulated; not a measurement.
{"series": "Core levels of the products of the adsorption of HBr on bare Al₂O₃", "what_changes": "its form and face", "about": "These values are gathered from the members' own records, and the series may have further members that aren't given here. A pair of members is compared in the methods that have both. The methods disagree on it if two put it in opposite orders, each by more than any stated margin, and it's otherwise too close to tell if one is within that margin. Signs are counted likewise. A percentage is null where the mean size is within the margin. Agreement between methods doesn't show that they're right.", "quantities": [{"quantity": "Br 3d5/2 binding energy from the clean face's vacuum level, in eV", "methods_and_checks": ["Plane-wave PAW DFT in VASP 6.6.1, as the difference of total energies with and without a core hole, corrected on a surface for the hole's periodic images. Each functional takes the same structure, which r²SCAN+rVV10 in our DFT code relaxed, mostly from a learned potential's proposal. Each element's binding energies are tied to one measured line, so the functionals' agreement on their size shows little, and it's their changes between members that test them. The runs have a frozen core, and on our test molecules r²SCAN's 2p shifts of Al, Si, P and S were on average 6 to 7% larger than all-electron PySCF's, by up to 0.6 eV, and some metals' were off by as large a share or more. A small shift whose initial- and final-state parts nearly cancel can be off by a larger one. A member with unlike atoms of an element gives the sort that its note names. Unless the quantity names an element, that atom can be of another element from one member to the next, as the one that binds comes first. Outside metals each face has its own zero, its vacuum level, so a change of binding energy between faces includes that of their potentials, and spectra wouldn't show it as it stands. Members can differ in their site and coverage, and their own records have the known errors."], "members": [{"member": "bare α-Al₂O₃(0001)", "note": "3d5/2 of Br, bonded to Al of the surface; its sort is unchecked against measurements", "r²SCAN": 73.92, "HSE06": 73.91, "PBEsol": 73.98}, {"member": "bare α-Al₂O₃(1-102)", "note": "3d5/2 of Br, bonded to Al of the surface; its sort is unchecked against measurements", "r²SCAN": 73.82, "HSE06": 73.78, "PBEsol": 73.9}, {"member": "bare amorphous Al₂O₃", "note": "3d5/2 of Br, bonded to Al of the surface; its sort is unchecked against measurements", "r²SCAN": 74.62, "HSE06": 74.62, "PBEsol": 74.63}], "agreement": {"margin": 0.1, "all methods": {"on_each_member's_sign": {"agree": 3, "disagree": 0}, "on_each_pair's_order": {"agree": 2, "disagree": 0, "too_close_to_tell": 1}}, "HSE06 against r²SCAN": {"on_each_member's_sign": {"agree": 3, "disagree": 0}, "on_each_pair's_order": {"agree": 2, "disagree": 0, "too_close_to_tell": 1}, "mean_difference": -0.0167, "mean_absolute_difference_as_percent_of_the_mean_size": 0.0, "mean_absolute_difference_in_changes_between_members_as_percent_of_their_mean_size": 5.0}, "PBEsol against r²SCAN": {"on_each_member's_sign": {"agree": 3, "disagree": 0}, "on_each_pair's_order": {"agree": 2, "disagree": 0, "too_close_to_tell": 1}, "mean_difference": 0.05, "mean_absolute_difference_as_percent_of_the_mean_size": 0.1, "mean_absolute_difference_in_changes_between_members_as_percent_of_their_mean_size": 8.8}}}, {"quantity": "shift from free HBr's Br bonded to H, in eV", "methods_and_checks": ["Plane-wave PAW DFT in VASP 6.6.1, as the difference of total energies with and without a core hole, corrected on a surface for the hole's periodic images. Each functional takes the same structure, which r²SCAN+rVV10 in our DFT code relaxed, mostly from a learned potential's proposal. Each element's binding energies are tied to one measured line, so the functionals' agreement on their size shows little, and it's their changes between members that test them. The runs have a frozen core, and on our test molecules r²SCAN's 2p shifts of Al, Si, P and S were on average 6 to 7% larger than all-electron PySCF's, by up to 0.6 eV, and some metals' were off by as large a share or more. A small shift whose initial- and final-state parts nearly cancel can be off by a larger one. A member with unlike atoms of an element gives the sort that its note names. Unless the quantity names an element, that atom can be of another element from one member to the next, as the one that binds comes first. Outside metals each face has its own zero, its vacuum level, so a change of binding energy between faces includes that of their potentials, and spectra wouldn't show it as it stands. Members can differ in their site and coverage, and their own records have the known errors."], "members": [{"member": "bare α-Al₂O₃(0001)", "note": "3d5/2 of Br, bonded to Al of the surface; counted from free HBr's Br bonded to H; its sort is unchecked against measurements", "r²SCAN": -3.44, "HSE06": -3.45, "PBEsol": -3.38}, {"member": "bare α-Al₂O₃(1-102)", "note": "3d5/2 of Br, bonded to Al of the surface; counted from free HBr's Br bonded to H; its sort is unchecked against measurements", "r²SCAN": -3.54, "HSE06": -3.58, "PBEsol": -3.46}, {"member": "bare amorphous Al₂O₃", "note": "3d5/2 of Br, bonded to Al of the surface; counted from free HBr's Br bonded to H; its sort is unchecked against measurements", "r²SCAN": -2.74, "HSE06": -2.74, "PBEsol": -2.73}], "agreement": {"margin": 0.1, "all methods": {"on_each_member's_sign": {"agree": 3, "disagree": 0}, "on_each_pair's_order": {"agree": 2, "disagree": 0, "too_close_to_tell": 1}}, "HSE06 against r²SCAN": {"on_each_member's_sign": {"agree": 3, "disagree": 0}, "on_each_pair's_order": {"agree": 2, "disagree": 0, "too_close_to_tell": 1}, "mean_difference": -0.0167, "mean_absolute_difference_as_percent_of_the_mean_size": 0.5, "mean_absolute_difference_in_changes_between_members_as_percent_of_their_mean_size": 5.0}, "PBEsol against r²SCAN": {"on_each_member's_sign": {"agree": 3, "disagree": 0}, "on_each_pair's_order": {"agree": 2, "disagree": 0, "too_close_to_tell": 1}, "mean_difference": 0.05, "mean_absolute_difference_as_percent_of_the_mean_size": 1.5, "mean_absolute_difference_in_changes_between_members_as_percent_of_their_mean_size": 8.7}}}, {"quantity": "shift from the substrate's own line, of a surface atom that the species has changed, in eV", "methods_and_checks": ["Plane-wave PAW DFT in VASP 6.6.1, as the difference of total energies with and without a core hole, corrected on a surface for the hole's periodic images. Each functional takes the same structure, which r²SCAN+rVV10 in our DFT code relaxed, mostly from a learned potential's proposal. Each element's binding energies are tied to one measured line, so the functionals' agreement on their size shows little, and it's their changes between members that test them. The runs have a frozen core, and on our test molecules r²SCAN's 2p shifts of Al, Si, P and S were on average 6 to 7% larger than all-electron PySCF's, by up to 0.6 eV, and some metals' were off by as large a share or more. A small shift whose initial- and final-state parts nearly cancel can be off by a larger one. A member with unlike atoms of an element gives the sort that its note names. Unless the quantity names an element, that atom can be of another element from one member to the next, as the one that binds comes first. Outside metals each face has its own zero, its vacuum level, so a change of binding energy between faces includes that of their potentials, and spectra wouldn't show it as it stands. Members can differ in their site and coverage, and their own records have the known errors."], "members": [{"member": "bare α-Al₂O₃(0001)", "note": "2p3/2 of surface Al bonded to 3 O, and to Br of the species; its sort is unchecked against measurements", "r²SCAN": 0.01, "HSE06": 0.06, "PBEsol": 0.09}, {"member": "bare α-Al₂O₃(1-102)", "note": "2p3/2 of surface Al bonded to 5 O, and to Br of the species; its sort is unchecked against measurements", "r²SCAN": 0.04, "HSE06": 0.08, "PBEsol": 0.04}, {"member": "bare amorphous Al₂O₃", "note": "2p3/2 of surface Al bonded to 3 O, and to Br of the species; its sort is unchecked against measurements", "r²SCAN": -0.1, "HSE06": -0.1, "PBEsol": -0.06}], "agreement": {"margin": 0.1, "all methods": {"on_each_member's_sign": {"agree": 0, "disagree": 0, "too_close_to_tell": 3}, "on_each_pair's_order": {"agree": 1, "disagree": 0, "too_close_to_tell": 2}}, "HSE06 against r²SCAN": {"on_each_member's_sign": {"agree": 0, "disagree": 0, "too_close_to_tell": 3}, "on_each_pair's_order": {"agree": 2, "disagree": 0, "too_close_to_tell": 1}, "mean_difference": 0.03, "mean_absolute_difference_as_percent_of_the_mean_size": null, "mean_absolute_difference_in_changes_between_members_as_percent_of_their_mean_size": null}, "PBEsol against r²SCAN": {"on_each_member's_sign": {"agree": 0, "disagree": 0, "too_close_to_tell": 3}, "on_each_pair's_order": {"agree": 1, "disagree": 0, "too_close_to_tell": 2}, "mean_difference": 0.04, "mean_absolute_difference_as_percent_of_the_mean_size": null, "mean_absolute_difference_in_changes_between_members_as_percent_of_their_mean_size": null}}}]}